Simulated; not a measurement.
{"formula": "Pd2Al", "space_group": "Pnma", "property": "relaxed structure and ground state", "method": {"name": "r²SCAN-L", "program": "VASP 6.6.1", "in_general": "The crystal is relaxed with density functional theory in VASP, a plane-wave PAW code, using r²SCAN-L, a meta-GGA functional that takes the density's Laplacian in place of the orbitals' kinetic energy, with spin. DFT starts from a learned potential's guess (PET-MAD or PET-OMat) where that lies near the starting structure, and from the starting structure too where the guess goes far. A few collinear magnetic orders are tried wherever a moment survives, and the relaxation keeps the starting symmetry unless such an order lowers it. All this is at 0 K, for perfectly ordered crystals, without zero-point energy, spin–orbit coupling, a Hubbard U or long-range dispersion forces. VASP gives the energies, forces and stresses, and our own optimiser moves the atoms and the cell, with the stress corrected for the finite cutoff. With moments it converges badly in VASP at these settings. In our tests on 16 small magnets a tenth of its runs failed, and only four crystals had a result after four or more hours on 16 CPUs. Four elements that it doesn't take here converged in it to energies that seem too low by over 0.1 eV per atom, and a compound could do the same.", "caveats": ["In our tests this functional took one or more elements, which it isn't run on, to energies that seem too low by over 0.1 eV per atom. A compound could do the same."]}, "values": {"volume_Å3_per_atom": 14.61, "density_g_per_cm3": 9.09, "formation_energy_eV_per_atom": -0.775, "band_gap_eV": 0.0, "magnetic_order": "none"}, "structure": {"cell": {"a": 5.475, "b": 4.083, "c": 7.84}, "sites": [["Pd", "4c", 0.0412, 0.25, 0.2092], ["Pd", "4c", 0.1649, 0.25, 0.5662], ["Al", "4c", 0.199, 0.25, 0.8935]], "relaxed_in": "r²SCAN-L", "starting_structure": "a calculated one from the Materials Project", "before_relaxation": {"space_group": "Pnma", "cell": {"a": 5.42, "b": 4.072, "c": 7.813}, "sites": [["Pd", "4c", 0.0426, 0.25, 0.2118], ["Pd", "4c", 0.1658, 0.25, 0.5661], ["Al", "4c", 0.1946, 0.25, 0.8949]]}}, "notes_on_the_results": {"notes": ["Relaxed Pd₂Al: space group Pnma, 12 atoms in the primitive cell, 14.61 Å³ per atom, 9.09 g/cm³", "Neighbours: Pd1 has 5 Al (2 at 2.56, 1 at 2.62 and 2 at 2.88 Å) and 8 Pd at 2.81 to 2.98 Å. Pd2 has 5 Al (2 at 2.56, 2 at 2.57 and 1 at 2.94 Å) and 8 Pd at 2.83 to 2.98 Å. Al has 10 Pd at 2.56 to 2.94 Å. The shortest Al–Al distance is 3.42 Å.", "Formation energy: −0.775 eV per atom, from fcc Pd (space group Fm-3m, ferromagnetic in r²SCAN-L, unlike the real metal) and fcc Al (space group Fm-3m).", "Magnetism: no moments. No lower state came from starting with parallel spins.", "Band gap (r²SCAN-L): none, so it is a metal. The density of states at the Fermi level, averaged over about 0.1 eV, is 0.41 per eV per atom."]}, "run_times": {"this_calculation": ["VASP, r²SCAN-L single point, 2 runs (12 atoms, light settings): 4.3 min (140 k-points) and 6.9 min (36 k-points, spin-polarised) on 4 vCPUs (AMD EPYC).", "VASP, r²SCAN-L single point, 2 runs (12 atoms): 5.3 min (140 k-points, spin-polarised, light settings) and 5.5 min (280 k-points) on 16 vCPUs (AMD EPYC).", "The learned potential PET-OMat, finite-difference Hessian to precondition DFT's relaxation (12 atoms): 11 s on 4 vCPUs (AMD EPYC).", "VASP, r²SCAN-L relaxation (12 atoms, 120 k-points, 4 steps): 8.8 min on 16 vCPUs (AMD EPYC).", "VASP, r²SCAN-L single point with band energies (12 atoms, 240 k-points, bands at 150 k-points): 8.1 min on 16 vCPUs (AMD EPYC).", "Together these used 8.2 vCPU-hours."]}}